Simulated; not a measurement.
{"formula": "CuMgO2", "space_group": "I4_1/amd", "property": "altermagnetism and spin splitting", "method": {"name": "r²SCAN+U (U = 3 eV on Cu)", "program": "dft", "known_error": "Its classing of a given order agreed with a second analysis for all 137 antiferromagnets in our tests, and r²SCAN overstated the largest splitting by 40% in the one metal that we set against photoemission (Yang et al., arXiv:2405.12575)."}, "notes": ["These values belong to the calculated collinear order, which may well not be the real one, and another order would have others.", "The remaining notes are on the crystal's structure and ground state.", "In our tests on ten oxides and oxychlorides of divalent Cu, the gap in r²SCAN with a U missed measured ones by 0.4 eV on average, and was from 1.0 too narrow to 0.4 too wide.", "r²SCAN+U can choose the wrong magnetic order, or give one to a crystal that really has none."], "values": {"is_altermagnet": true, "largest_spin_moment_within_a_sphere_μB": 0.69, "wave_type": "d", "mean_splitting_in_the_top_1_eV_of_filled_states_eV": 0.057, "mean_splitting_in_the_bottom_1_eV_of_empty_states_eV": 0.036, "largest_splitting_in_those_filled_states_eV": 0.334, "is_clearly_below_other_sorts_of_order": null, "best_other_order_less_best_altermagnet_meV_per_magnetic_atom": 2.4}, "structure": {"origin_choice": 2, "cell": {"a": 5.693, "c": 9.537}, "sites": [["Cu", "8c", 0, 0, 0], ["Mg", "8d", 0, 0, 0.5], ["O", "16h", 0, 0.0121, 0.7227]], "relaxed_in": "r²SCAN+U (U = 3 eV on Cu)", "starting_structure": "a calculated one from the Alexandria database"}, "ground_state": {"method": "r²SCAN+U", "program": "dft", "energy_above_hull_meV_per_atom": 31, "magnetic_order": "antiferromagnetic"}, "notes_on_the_results": {"notes": ["In the calculated order, spins are parallel out to 2.85 Å, and opposed in all of the Cu–Cu pairs at 3.12 Å. The real crystal's pattern can be another.", "It is an altermagnet, of d-wave type. No translation or inversion takes one spin's atoms to the other's, but a fourfold screw rotation does. So the two spins' bands are split, with a sign that changes across two surfaces through Γ. Of the orders that were searched, the best that isn't an altermagnet lies 2.4 meV per Cu higher. That compares the best order of each sort on the structure and k-points of the search's rougher runs, and so leaves out what each gains by relaxing. An order that alternates from cell to cell is no altermagnet. For each of the 3 distinct ways to double the cell, the one that is most like this order was also run, with no atom moved from this order's own relaxed structure. The lowest of those, which alternates across the (001) planes, lies 2.4 meV per Cu higher. The energy that is given for the best other order counts the lowest of the doubled cells too.", "The splittings leave out spin–orbit coupling, and are between each band and the same band of the other spin at its k-point. A mean splitting is over a mesh of 1,009 k-points that is skewed to keep off the planes where symmetry allows no splitting. The largest splitting found in the top 1 eV of the filled states is 0.33 eV, between −0.36 and −0.03 eV from the valence top, at a point near k = (0.5, 0, 0.17). Bands are paired in order of energy, which understates a splitting where they cross. Here k is in the reciprocal axes of the conventional cell."]}, "run_times": {"this_property": ["r²SCAN+U single point with band energies, 2 runs (16 atoms, 245 k-points, bands at 252 k-points, spin-polarised): 33 to 34 s each on 16 vCPUs (AMD EPYC).", "r²SCAN+U single point, 2 runs (spin-polarised): 24 s (16 atoms, 128 k-points) and 36 s (32 atoms, 64 k-points) on 4 vCPUs (AMD EPYC).", "r²SCAN+U single point, 2 runs (32 atoms, 64 k-points, spin-polarised): 22 to 24 s each on 16 vCPUs (AMD EPYC).", "Together these used 34 vCPU-minutes."]}}